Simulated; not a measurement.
{"formula": "Ca6MgAl", "space_group": "I4/mmm", "property": "surface energy and work function", "of": {"face": "(1 0 3)", "termination": "half a plane of Mg, with Ca at 0.84 Å beneath it as cut"}, "method": {"name": "r²SCAN on a slab", "program": "dft", "known_error": "In our r²SCAN tests, work functions were 0.2 eV too low on average and up to 0.7 (37 faces of 16 crystals), and five elements' mean surface energies within 21% of measurement; compounds' are untested."}, "notes": ["The surface stress is rough: in our test on one face of a metal, it went from 0.8 to 1.9 N/m with the mesh and the thickness.", "The cut leaves half of one plane on each side, and a face that ends in a whole plane can have very different values.", "The cut breaks 21.9 Ca–Ca (3.82 to 3.98 Å), 5.8 Ca–Mg (3.32 Å) and 2.9 Ca–Al (3.32 Å) bonds per nm², for the two new faces together.", "The slab is bare and stoichiometric. A learned potential (PET-OMat) chose its cut and starting positions, from which r²SCAN relaxed it, with its middle held. A reconstruction may have been missed, and no other thickness was tried."], "caution": "Some of these results are doubtful; see the notes after them.", "structure": {"cell": {"a": 5.429, "c": 19.225}, "sites": [["Ca", "4e", 0, 0, 0.2492], ["Ca", "8g", 0, 0.5, 0.0992], ["Mg", "2a", 0, 0, 0], ["Al", "2b", 0, 0, 0.5]], "relaxed_in": "r²SCAN", "starting_structure": "a calculated one from the Alexandria database", "slab": {"atoms": 48, "thickness_A": 12.4, "surface_cell": {"a": 10.86, "b": 12.89, "gamma": 102.2}}}, "values": {"surface_energy_J_per_m2": 0.58, "work_function_eV": 2.77, "tensile_surface_stress_averaged_over_directions_N_per_m": 0.6, "outer_atoms_move_out_from_slab_middle_A": {"Mg": -0.02}}, "ground_state": {"method": "r²SCAN", "program": "dft", "energy_above_hull_meV_per_atom": 36, "magnetic_order": "none"}, "notes_on_the_results": {"notes": ["Relaxing forms new Ca–Mg bonds of 3.19 Å in place of severed ones.", "It moves Mg atoms by up to 3.3 Å, so the values are of a face that has rearranged, and may no longer end as it was cut.", "Another cut of this face gives 0.65 J/m², as the mean of its two sides."]}, "run_times": {"this_property": ["The learned potential PET-OMat, first guess at the structure, which DFT may not use (8 atoms): 7 s on 4 vCPUs (AMD EPYC).", "The learned potential PET-OMat, screening and relaxations of candidate slabs, 3 runs (at most 112 atoms): from 37 s (1 face) to 4.8 min (14 faces) on 16 vCPUs (AMD EPYC), summing to 7.1 min.", "r²SCAN relaxation in a fixed cell, 6 runs (cell with vacuum): from 24 s (16 atoms, 49 k-points, 4 steps) to 5.8 min (48 atoms, 12 k-points, 12 steps) on 16 vCPUs, summing to 11 min.", "r²SCAN single point, 8 runs: from 12 s (16 atoms, 100 k-points, cell with vacuum) to 3.1 min (48 atoms, 25 k-points, cell with vacuum) on 16 vCPUs, summing to 11 min.", "r²SCAN single point, 3 runs (8 atoms): from 56 s (700 k-points) to 2.0 min (800 k-points) on 4 vCPUs (Intel Xeon), summing to 4.6 min.", "Together these used 8.1 vCPU-hours.", "These runs were for 6 cuts of its faces together."]}}